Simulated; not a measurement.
{"formula": "CoAs3", "space_group": "Im-3", "property": "relaxed structure and ground state", "method": {"name": "r²SCAN", "program": "ABINIT 10.8.3", "in_general": "The crystal is relaxed with density functional theory in ABINIT, a plane-wave PAW code, using r²SCAN, a meta-GGA functional, with spin. DFT starts from a learned potential's guess (PET-MAD or PET-OMat) where that lies near the starting structure, and from the starting structure too where the guess goes far. A few collinear magnetic orders are tried wherever a moment survives, and the relaxation keeps the starting symmetry unless such an order lowers it. All this is at 0 K, for perfectly ordered crystals, without zero-point energy, spin–orbit coupling, a Hubbard U or long-range dispersion forces. ABINIT's PAW files are the JTH set, which was made with PBE.", "caveats": ["r²SCAN puts the magnetic metals Cr, Fe and Co too low in energy beside many of their compounds, so one that has been made can seem unstable, most of all where that element is among its competing phases. In our tests, the formation energies of CoSb, Co₂P, Zr₂Co, HfCo₂, FeGe, FeSi and Cr₃Si lay about 0.1 to 0.2 eV per atom above measured ones, but those of Pt's alloys with Cr or Fe (CrPt₃, FePt, FePt₃ and Fe₃Pt) lay about as far below."]}, "notes": ["r²SCAN puts the magnetic metals Cr, Fe and Co too low in energy beside many of their compounds, so one that has been made can seem unstable, most of all where that element is among its competing phases. In our tests, the formation energies of CoSb, Co₂P, Zr₂Co, HfCo₂, FeGe, FeSi and Cr₃Si lay about 0.1 to 0.2 eV per atom above measured ones, but those of Pt's alloys with Cr or Fe (CrPt₃, FePt, FePt₃ and Fe₃Pt) lay about as far below."], "structure": {"cell": {"a": 8.205}, "sites": [["Co", "8c", 0.25, 0.25, 0.25], ["As", "24g", 0, 0.1506, 0.3417]], "relaxed_in": "r²SCAN", "starting_structure": "a measured one from the Crystallography Open Database", "before_relaxation": {"space_group": "Im-3", "cell": {"a": 8.195}, "sites": [["Co", "8c", 0.25, 0.25, 0.25], ["As", "24g", 0, 0.1503, 0.3431]]}}, "values": {"volume_Å3_per_atom": 17.26, "density_g_per_cm3": 6.82, "formation_energy_eV_per_atom": -0.285, "band_gap_eV": 0.16, "least_direct_gap_eV": 0.16, "magnetic_order": "none"}, "measured": ["Measured at an unlisted temperature: a = 8.195 Å (Mandel and Donohue, Acta Crystallographica B 27, 2288, 1971; COD 2106188). The relaxed volume is 0.4% larger. In the measured cell, the relaxed fractional coordinates put every atom within 0.02 Å of its measured place."], "notes_on_the_results": {"notes": ["Relaxed CoAs₃: space group Im-3, 16 atoms in the primitive cell, 17.26 Å³ per atom, 6.82 g/cm³", "Neighbours: Co has 6 As at 2.33 Å [CoAs₆ octahedron, angles 85 to 95°]. As has 2 Co at 2.33 Å and 2 As at 2.47 and 2.60 Å.", "Formation energy: −0.285 eV per atom, from ferromagnetic fcc Co (space group Fm-3m, lower in r²SCAN than its usual form) and black As (space group Cmce, not its usual form).", "Magnetism: no moments survive from a start with parallel spins.", "Band gap (r²SCAN): 0.16 eV, direct, at Γ."]}, "run_times": {"this_calculation": ["ABINIT, r²SCAN single point, 5 runs (16 atoms): from 3.9 min (32 k-points, light settings) to 9.4 min (32 k-points, spin-polarised, light settings) on 16 vCPUs, summing to 32 min.", "The learned potential PET-OMat, finite-difference Hessian to precondition DFT's relaxation (16 atoms): 8 s on 4 vCPUs (AMD EPYC).", "ABINIT, r²SCAN relaxation (16 atoms, 32 k-points, 3 steps): 13 min on 16 vCPUs (Intel Xeon).", "ABINIT, r²SCAN single point with band energies (16 atoms, 5×5×5 k-mesh, bands at 53 k-points): 11 min on 16 vCPUs (AMD EPYC).", "Together these used 15 vCPU-hours."]}}